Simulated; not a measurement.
{"formula": "Ag3ScF6", "space_group": "P6_322", "property": "spin–orbit splittings at the band edges", "method": {"name": "r²SCAN with spin–orbit coupling", "program": "dft", "known_error": "In our tests on 11 semiconductors with no atom heavier than tellurium, r²SCAN's split-off energies were typically 5% under the measured ones (in Carrier and Wei, arXiv:cond-mat/0403409), while its gaps are usually too narrow, and its spin splittings have had only one test against measurement (Sakano et al., arXiv:1205.3005)."}, "notes": ["The bands, and so the gap, were made self-consistent with spin–orbit coupling, with no atom moved.", "Coordinates of k are in the reciprocal axes of the conventional cell.", "The remaining notes are on the crystal's structure and ground state.", "r²SCAN puts Cu's and Ag's filled d levels too high, so such a compound's gap is typically 1 to 2 eV too narrow, and can close."], "caution": "Some of these results are doubtful; see the notes after them.", "structure": {"cell": {"a": 5.696, "c": 10.866}, "sites": [["Ag", "2a", 0, 0, 0], ["Ag", "4f", "1/3", "2/3", 0.5541], ["Sc", "2c", "1/3", "2/3", 0.25], ["F", "12i", 0.0649, 0.3748, 0.1363]], "relaxed_in": "r²SCAN", "starting_structure": "a calculated one from the Alexandria database"}, "values": {"r²SCAN_gap_without_the_coupling_eV": 2.13, "r²SCAN_gap_with_the_coupling_eV": 2.0, "valence_top_at": "near k = (0, 0, 0.33)", "conduction_bottom_at": "Γ", "valence_spin_splitting_meV": 36, "valence_spin_splitting_coefficient_α_eV_Å": 0.19, "conduction_spin_splitting_meV": 0, "conduction_spin_splitting_coefficient_α_eV_Å": "under 0.05"}, "ground_state": {"method": "r²SCAN", "program": "dft", "energy_above_hull_meV_per_atom": 45, "magnetic_order": "none"}, "notes_on_the_results": {"notes": ["r²SCAN's gap with the coupling, 2.00 eV, is well under HSE06's with spin–orbit coupling, 3.51, which can make the spin splittings many times too large.", "Without the coupling, neither edge is a threefold level that lies clear of the other bands, so no split-off energy is given.", "Spins at the valence edge: the band's two branches lie 36 meV apart. The edge lies 0.096 Å⁻¹ from A, where time reversal makes them meet, and 12 meV higher than the band there. Near A they part by 2αk, with a linear coefficient α of 0.19 eV Å along [0 0 1] and next to nothing across it. The spins keep mostly to one axis, along [0 0 1]. Their component along it makes up 100% of their squared length, with each direction of k weighted by its splitting squared. Rashba's pattern makes up 0% of the spins' squared length, with the same weights.", "Spins at the conduction edge: the band's two branches lie within 1 meV of each other. Near Γ they have no splitting that is linear in k, or one with a coefficient under 0.05 eV Å."]}, "run_times": {"this_property": ["r²SCAN+SOC single point with band energies (20 atoms, 48 k-points, with a search for the band edges over many further k-points): 42 s on 16 vCPUs (AMD EPYC)."]}}